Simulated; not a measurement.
{"formula": "SrAgSi2", "space_group": "Cmcm", "property": "optical response and colour of a metal", "method": {"name": "r²SCAN", "program": "dft", "known_error": "In our tests on 21 metals, its reflectance near 633 nm missed the measured one by 4 percentage points in the median, but by 19 to 28 in copper, TiN and AuAl₂, and in an earlier test by 38 in VN."}, "notes": ["The spectrum is that of independent particles, without local fields or spin–orbit coupling. The free electrons' damping isn't calculated, but taken as 0.1 eV. The transitions between bands are smeared by 0.1 eV, and their lifetimes, which would smooth peaks and dips, are left out.", "A reflectance is a flat surface's at normal incidence, and the colour is that of its mirror reflection in daylight. They and ε are means over polarisations. The film is free-standing and has that mean ε, and the sunlight is AM1.5G. The sphere is far smaller than the wavelength, and a value for a range is a mean over photon energy. The dip is the lowest clear local minimum from 390 to 750 nm, and its place is only rough.", "r²SCAN puts the filled d bands of Ag too high, so any transitions from them begin too low, in a true metal by some tenths of an eV.", "The lowest plasmon is taken as the first energy at which ε₁ rises through zero with an ε₂ under 2, or under 5 if that zero is sharp. The strongest peak of energy loss can lie far higher. Over 8 eV ε₁ often grazes zero, so the plasmon can be many eV wide, and another zero could have counted. Its energy hasn't been tested against measurement."], "structure": {"cell": {"a": 4.481, "b": 17.428, "c": 4.345}, "sites": [["Sr", "4c", 0, 0.103, 0.25], ["Ag", "4c", 0, 0.7487, 0.25], ["Si", "4c", 0, 0.3322, 0.25], ["Si", "4c", 0, 0.4669, 0.25]], "relaxed_in": "r²SCAN", "starting_structure": "a calculated one from the Alexandria database"}, "values": {"unscreened_plasma_energy_of_free_electrons_eV": 3.99, "least_unscreened_plasma_energy_over_polarisations_eV": 3.05, "polarisation_of_plasmon_and_onset": "along c", "lowest_plasmon_eV": 13.68, "interband_onset_eV": null, "reflectance_percent": {"450 nm": 40, "550 nm": 42, "633 nm": 44, "650 nm": 43}, "permittivity_at_633_nm": {"ε1": 0.64, "ε2": 13}, "dip_in_reflectance": {"wavelength_nm": 480, "reflectance_percent": 39}, "interband_ε2": {"0.5 eV": 34, "0.75 eV": 39, "1 eV": 19, "1.25 eV": 17, "1.5 eV": 13, "2 eV": 13, "3 eV": 12, "5 eV": 7.4}, "colour_CIELAB": {"L*": 71, "a*": 1, "b*": 2, "C*": 3}, "sunlight_absorbed_by_an_opaque_piece_percent": 48, "daylight_through_a_10_nm_film_percent": 37, "width_of_hyperbolic_range_eV": 0.0, "absorption_of_a_small_sphere_in_water_um2_per_um3": {"400 to 700 nm": 16, "700 to 1350 nm": 10}, "mean_interband_ε2_from_800_to_2500_nm": 24}, "ground_state": {"method": "r²SCAN", "program": "dft", "energy_above_hull_meV_per_atom": 45, "magnetic_order": "none"}, "notes_on_the_results": {"notes": ["The free electrons' plasma energy is 3.99 eV (4.3 along a, 3.1 along b and 4.4 along c). The plasmon is given for light polarised along c, where the crystal conducts best. That polarisation's ε₁ first rises through zero at 2.46 eV, but with an ε₂ of 9.0 that is too damped to count as a plasmon. The lowest zero that is sharp, or has little loss, is the plasmon at 13.68 eV.", "Up to 8 eV, the mean ε₂ of the transitions between bands has a local peak of 14 at 3.2 eV. For light polarised along c, the ε₂ of the transitions between bands is already over 1 at 0.3 eV, the lowest energy that is looked at, so no onset is given. A clear window, in which it stays under 1 just above the plasmon, is looked for only where the plasmon lies under 5 eV.", "At 633 nm, by axis, ε is 4.7 + 5.1i along a, −0.23 + 22i along b and −2.6 + 13i along c. Depending on the polarisation, it reflects 25% along a, 55% along b and 51% along c, a contrast of 31 points by the unrounded values.", "Between 0.5 and 5 eV, a small sphere of it in water absorbs with its most prominent peak at 1.52 eV, where its cross-section for each volume is 16 μm² per μm³ and ε is −0.91 + 4.6i for the polarisation that absorbs most. By 5 eV that cross-section has risen further, to 65. The sphere's plasmon needs ε₁ near −3.5 and a small ε₂.", "From 2.91 eV to 5.36 eV, ε₁ is negative for one polarisation and positive for another, and that is the widest of several such stretches. But to count as hyperbolic it has to be larger in size than ε₂ in both, and no such range is 0.05 eV wide. Within that stretch it comes nearest at 3.40 eV, where ε is 4.5 + 11i along a, −5.6 + 13i along b and −2.3 + 15i along c."]}, "run_times": {"this_property": ["r²SCAN single point with independent-particle optics (8 atoms, 384 k-points, 192-point k-mesh for the optics, 97 bands, k·p interpolation between the k-points): 79 s on 4 vCPUs (AMD EPYC)."]}}